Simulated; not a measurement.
{"series": "Defects on Si's site in Si, at a charge of −2, as scatterers of heat", "what_changes": "the guest", "about": "These values are gathered from the members' own records, and the series may have further members that aren't given here. A pair of members is compared in the methods that have both. The methods disagree on it if two put it in opposite orders, each by more than any stated margin, and it's otherwise too close to tell if one is within that margin. Signs are counted likewise. A percentage is null where the mean size is within the margin. Agreement between methods doesn't show that they're right.", "quantities": [{"quantity": "the thermal resistivity that 1e20 defects per cm³ add at 300 K, in m K/kW", "methods_and_checks": ["Each value is from VASP's force constants in that method, our T-matrix for one defect, and phono3py's Boltzmann equation, with our own sum over the three lowest branches. HSE06 and PBEsol take part of their force constants from r²SCAN, so the three aren't independent. Scattering by free carriers is left out, and for dopants that give them the measured added resistivity is typically four times r²SCAN's. For other impurities r²SCAN's is typically off by a factor of 1.6, either way. Both missed our pass mark of 1.5. Defects nearly always lower the conductivity, so the tally of signs says little here."], "members": [{"member": "Be", "r²SCAN": 1.51, "HSE06": 1.44, "PBEsol": 1.7}, {"member": "Mg", "r²SCAN": 5.52, "HSE06": 5.38, "PBEsol": 7.2}, {"member": "Zn", "r²SCAN": 5.57, "HSE06": 5.53, "PBEsol": 6.16}], "agreement": {"all methods": {"on_each_member's_sign": {"agree": 3, "disagree": 0}, "on_each_pair's_order": {"agree": 2, "disagree": 1}}, "HSE06 against r²SCAN": {"on_each_member's_sign": {"agree": 3, "disagree": 0}, "on_each_pair's_order": {"agree": 3, "disagree": 0}, "mean_difference": -0.0833, "mean_absolute_difference_as_percent_of_the_mean_size": 2.0, "mean_absolute_difference_in_changes_between_members_as_percent_of_their_mean_size": 2.5}, "PBEsol against r²SCAN": {"on_each_member's_sign": {"agree": 3, "disagree": 0}, "on_each_pair's_order": {"agree": 2, "disagree": 1}, "mean_difference": 0.82, "mean_absolute_difference_as_percent_of_the_mean_size": 19.5, "mean_absolute_difference_in_changes_between_members_as_percent_of_their_mean_size": 36.7}}}, {"quantity": "the fall in the conductivity, as a mean over directions, at 300 K with 1e20 defects per cm³, in per cent", "methods_and_checks": ["Each value is from VASP's force constants in that method, our T-matrix for one defect, and phono3py's Boltzmann equation, with our own sum over the three lowest branches. HSE06 and PBEsol take part of their force constants from r²SCAN, so the three aren't independent. Scattering by free carriers is left out, and for dopants that give them the measured added resistivity is typically four times r²SCAN's. For other impurities r²SCAN's is typically off by a factor of 1.6, either way. Both missed our pass mark of 1.5. Defects nearly always lower the conductivity, so the tally of signs says little here."], "members": [{"member": "Be", "r²SCAN": 19.4, "HSE06": 19.4, "PBEsol": 17.8}, {"member": "Mg", "r²SCAN": 46.7, "HSE06": 47.4, "PBEsol": 47.8}, {"member": "Zn", "r²SCAN": 47.0, "HSE06": 48.1, "PBEsol": 44.0}], "agreement": {"margin": 1.0, "all methods": {"on_each_member's_sign": {"agree": 3, "disagree": 0}, "on_each_pair's_order": {"agree": 2, "disagree": 0, "too_close_to_tell": 1}}, "HSE06 against r²SCAN": {"on_each_member's_sign": {"agree": 3, "disagree": 0}, "on_each_pair's_order": {"agree": 2, "disagree": 0, "too_close_to_tell": 1}, "mean_difference": 0.6, "mean_absolute_difference_as_percent_of_the_mean_size": 1.6, "mean_absolute_difference_in_changes_between_members_as_percent_of_their_mean_size": 4.0}, "PBEsol against r²SCAN": {"on_each_member's_sign": {"agree": 3, "disagree": 0}, "on_each_pair's_order": {"agree": 2, "disagree": 0, "too_close_to_tell": 1}, "mean_difference": -1.17, "mean_absolute_difference_as_percent_of_the_mean_size": 5.0, "mean_absolute_difference_in_changes_between_members_as_percent_of_their_mean_size": 14.9}}}, {"quantity": "the guest's mean stiffness against being moved alone, as a change in per cent from that of the atom that it replaces", "methods_and_checks": ["Each value is from VASP's force constants in that method, our T-matrix for one defect, and phono3py's Boltzmann equation, with our own sum over the three lowest branches. HSE06 and PBEsol take part of their force constants from r²SCAN, so the three aren't independent. Scattering by free carriers is left out, and for dopants that give them the measured added resistivity is typically four times r²SCAN's. For other impurities r²SCAN's is typically off by a factor of 1.6, either way. Both missed our pass mark of 1.5."], "members": [{"member": "Be", "r²SCAN": -30.0, "HSE06": -29.0, "PBEsol": -25.0}, {"member": "Mg", "r²SCAN": -38.0, "HSE06": -39.0, "PBEsol": -39.0}, {"member": "Zn", "r²SCAN": -32.0, "HSE06": -35.0, "PBEsol": -29.0}], "agreement": {"margin": 2.0, "all methods": {"on_each_member's_sign": {"agree": 3, "disagree": 0}, "on_each_pair's_order": {"agree": 2, "disagree": 0, "too_close_to_tell": 1}}, "HSE06 against r²SCAN": {"on_each_member's_sign": {"agree": 3, "disagree": 0}, "on_each_pair's_order": {"agree": 2, "disagree": 0, "too_close_to_tell": 1}, "mean_difference": -1.0, "mean_absolute_difference_as_percent_of_the_mean_size": 5.0, "mean_absolute_difference_in_changes_between_members_as_percent_of_their_mean_size": 50.0}, "PBEsol against r²SCAN": {"on_each_member's_sign": {"agree": 3, "disagree": 0}, "on_each_pair's_order": {"agree": 2, "disagree": 0, "too_close_to_tell": 1}, "mean_difference": 2.33, "mean_absolute_difference_as_percent_of_the_mean_size": 9.0, "mean_absolute_difference_in_changes_between_members_as_percent_of_their_mean_size": 75.0}}}]}